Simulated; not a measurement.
{"formula": "Sb2S3", "space_group": "Pnma", "property": "a dopant's or impurity's charge states, levels and formation energy", "of": {"defect": "interstitial Li"}, "series": ["Guests between the atoms in Sb2S3 (Pnma)", "Li between the atoms in different crystals"], "results": {"r²SCAN+rVV10": {"method": {"name": "r²SCAN+rVV10 supercell at one k-point, searched from several starting structures in PBEsol, corrected for its size, and set against HSE06's band edges, with the energies of the states that are stable or nearly so from a larger supercell of 120 atoms at four k-points", "program": "VASP 6.6.1 for the supercells and the alignment of the band edges, and our DFT code for the host's permittivities, gap in HSE06 and competing phases, with our own scripts for the search, the relaxations and the size correction", "known_error": "As it's run here, against 10 measured levels of interstitials (all in Si or Ge), this method was 0.08 eV off on average, or 7% of the gap (18% at worst), where guessing mid-gap is 27% off. Any that it didn't find in the gap (2) count as at its edge. That passed our mark. The tests of the method as it's run here weren't blind: the calculation, and our rules for which values count, were refined after results on those cases had been seen, though nothing was fitted to them. Formation energies were checked only for 8 interstitial 3d metals in Si, and were 0.43 eV (16%) from measured ones on average, and mostly too low.", "formation_energies": "They are VASP's, all lowered by 0.01 eV, which is our DFT code's difference from it on single points at a charge of +1, each with its own elements. That is because VASP's PAW files here are lighter."}, "values": {"host_band_gap_in_HSE06_eV": 1.83, "stable_charges": [1], "further_charges_may_be_stable": true, "transition_levels": [], "formation_energy_with_fermi_level_at_valence_band_top_eV": {"+1": -0.61}, "formation_energy_with_fermi_level_in_mid_gap_eV": 0.3, "growth_for_these_energies": {"favours_the_defect": "most", "chemical_potentials_from_elements_at_0_K_eV": {"Li": -2.11}, "in_equilibrium_with": ["elemental Sb", "solid LiSbS₂ from our own calculations"]}}, "bader_charges": {"method": "Bader's partition of r²SCAN+rVV10's density in our DFT code, on VASP's structures and spins, in units of e. They are usually much smaller than formal charges.", "by_the_cell's_charge": {"+1": {"guest": 0.88, "nearest_neighbours": [{"element": "S", "count": 4, "mean_charge": -0.97, "in_the_perfect_crystal": -0.85}]}, "−1": {"guest": 0.87, "nearest_neighbours": [{"element": "S", "count": 4, "mean_charge": -1.0, "in_the_perfect_crystal": -0.85}]}}}, "second_code": {"method": "Our DFT code repeated the stable states in r²SCAN+rVV10 as single points on VASP's structures and spins, with its own PAW files and its own energies of the elements. It then searched each for a lower electronic state, with the spin free and the atoms held. The structures, the band edges, any change in a larger supercell and any hydrogen-like estimate are taken from the first calculation, so those aren't checked.", "formation_energy_from_the_elements_in_mid_gap": {"VASP_eV": -1.8, "dft_eV": -1.81, "difference_as_percent": -0.5}, "search_by_charge": {"+1": "It found no state more than 0.05 eV lower.", "−1": "It found no state more than 0.05 eV lower."}}}, "HSE06": {"method": {"name": "HSE06 supercell at one k-point, with the atoms relaxed from where r²SCAN+rVV10 left them after a search in PBEsol, and corrected for its size, with r²SCAN+rVV10's changes of energy in a larger supercell of 120 atoms at four k-points", "program": "Our DFT code, after the semilocal runs in VASP 6.6.1, with our own scripts for the search, the relaxations and the size correction", "known_error": "As it's run here, against 9 measured levels of interstitials (all in Si or Ge), this method was 0.13 eV off on average, or 12% of the gap (28% at worst), where guessing mid-gap is 26% off. Any that it didn't find in the gap (2) count as at its edge. That missed our pass mark, since it lacked over a fifth of the levels. It gave no value for 1 more. The tests of the method as it's run here weren't blind: the calculation, and our rules for which values count, were refined after results on those cases had been seen, though nothing was fitted to them."}, "values": {"host_band_gap_eV": 1.84, "stable_charges": [1], "further_charges_may_be_stable": true, "transition_levels": []}}, "DD-RSH-CAM": {"method": {"name": "DD-RSH-CAM supercell at one k-point, with the atoms relaxed from where r²SCAN+rVV10 left them after a search in PBEsol, and corrected for its size, with r²SCAN+rVV10's changes of energy in a larger supercell of 120 atoms at four k-points", "program": "Our DFT code, after the semilocal runs in VASP 6.6.1, with our own scripts for the search, the relaxations and the size correction", "known_error": "As it's run here, against 9 measured levels of interstitials (all in Si or Ge), this method was 0.23 eV off on average, or 20% of the gap (54% at worst), and mostly too high, where guessing mid-gap is 26% off. Any that it didn't find in the gap (2) count as at its edge. That missed our pass mark, since it lacked over a fifth of the levels. It gave no value for 1 more. The tests of the method as it's run here weren't blind: the calculation, and our rules for which values count, were refined after results on those cases had been seen, though nothing was fitted to them."}, "values": {"host_band_gap_eV": 1.81, "stable_charges": [1], "further_charges_may_be_stable": true, "transition_levels": []}}}, "agreement": "The functionals r²SCAN+rVV10, HSE06 and DD-RSH-CAM agree that this defect can turn positive (a donor level), and that it is stable at a charge of +1. A level counts here however deep it is, and needn't dope the crystal. Further charges may be stable in each. These results aren't independent: the hybrids start from r²SCAN+rVV10's structures and spins, or from each other's, and try no other charge, and r²SCAN+rVV10 takes HSE06's band edges.", "formation_energy_from_the_elements_in_mid_gap": {"about": "The guest comes from its element at 0 K, and any atom that it replaces returns to its own, so no compound limits their chemical potentials. The Fermi level is in the middle of HSE06's gap, and each method has its own lowest charge there. The elements have r²SCAN's structures and magnetic orders in each method, but for weak moments and moves worth under 0.05 eV, and any change that r²SCAN found in a larger supercell is added in each. Unless it's noted otherwise, the r²SCAN and rev-vdW-DF2 values are VASP's, shifted by our DFT code's difference from it on single points in r²SCAN. The HSE06 value comes from the same code and supercells as its levels, with no dispersion forces. The rev-vdW-DF2 value comes from single points in VASP on r²SCAN's structures and spins, at each charge within 0.5 eV of the lowest in r²SCAN. HSE06's and rev-vdW-DF2's formation energies haven't been checked against measurements.", "r²SCAN+rVV10": {"program": "VASP, shifted towards our DFT code", "charge": 1, "energy_eV": -1.81}, "HSE06": {"program": "our DFT code", "charge": 1, "energy_eV": -1.73, "by_charge_with_fermi_level_at_valence_band_top_eV": {"+1": -2.65}}, "rev-vdW-DF2": {"program": "VASP, shifted towards our DFT code", "charge": 1, "energy_eV": -1.71}, "agreement": {"on_the_sign": "they agree", "spread_eV": 0.1, "spread_as_percent_of_the_mean_size": 6}}, "explaining_quantities": {"about": "These are for the first supercell, and the charges that came out stable, except those whose energy is only an estimate. Each functional relaxes from the last one's structure, and stops once it's predicted to gain under 8 meV more (16 in r²SCAN, after its first step), so distances may be a few hundredths of an Å off its own minimum, or still the last one's. One k-point can split bonds that should be equal, by as much as 6% for a soft centre in a narrow gap, and so a splitting of that size doesn't show a real distortion. A guest's move off its site may be false too. Orbitals are Kohn–Sham ones at the supercell's one k-point, which misses the band edges, and count from that functional's own valence-band top with no correction for the cell's charge, so they aren't transition levels. The nearest atoms needn't all be bonded.", "host_band_edges_on_r²SCAN+rVV10's_structure_with_the_mean_potentials_aligned": {"r²SCAN+rVV10": {"valence_band_top_eV": 0.0, "conduction_band_bottom_eV": 1.45}, "HSE06": {"valence_band_top_eV": -0.23, "conduction_band_bottom_eV": 1.6}}, "host_static_permittivity_in_r²SCAN_principal_values": [11.1, 76.5, 126.2], "r²SCAN+rVV10": {"moments_and_shares": "within VASP's atomic spheres", "by_charge": {"+1": {"no_atom_moved_in_this_functional": true, "nearest_atoms_Å": {"S": [2.35, 2.38, 2.39, 2.39]}, "largest_move_of_a_host_atom_Å": 0.16, "the_cell's_moment_μB": 0, "highest_filled_orbital": {"eV": -0.16, "percent_on_the_guest": 0}, "lowest_empty_orbital": {"eV": 1.76, "percent_on_the_guest": 1}}, "-1": {"is_settled": false, "nearest_atoms_Å": {"S": [2.31, 2.34, 2.35, 2.39]}, "largest_move_of_a_host_atom_Å": 0.55, "the_cell's_moment_μB": 0, "highest_filled_orbital": {"eV": 0.58, "percent_on_the_guest": 0}, "lowest_empty_orbital": {"eV": 1.7, "percent_on_the_guest": 0}}}}, "HSE06": {"moments_and_shares": "Hirshfeld's and Voronoi's, in our DFT code", "by_charge": {"+1": {"nearest_atoms_Å": {"S": [2.35, 2.38, 2.39, 2.39]}, "largest_move_of_a_host_atom_Å": 0.17, "the_cell's_moment_μB": 0, "highest_filled_orbital": {"eV": -0.2, "percent_on_the_guest": 0}, "lowest_empty_orbital": {"eV": 2.19, "percent_on_the_guest": 1}}, "-1": {"is_settled": false, "nearest_atoms_Å": {"S": [2.31, 2.35, 2.35, 2.37]}, "largest_move_of_a_host_atom_Å": 0.57, "the_cell's_moment_μB": 0, "highest_filled_orbital": {"eV": 0.59, "percent_on_the_guest": 0}, "lowest_empty_orbital": {"eV": 2.13, "percent_on_the_guest": 0}}}}, "DD-RSH-CAM": {"moments_and_shares": "Hirshfeld's and Voronoi's, in our DFT code", "by_charge": {"+1": {"nearest_atoms_Å": {"S": [2.35, 2.38, 2.39, 2.39]}, "largest_move_of_a_host_atom_Å": 0.17, "the_cell's_moment_μB": 0, "highest_filled_orbital": {"eV": -0.21, "percent_on_the_guest": 0}, "lowest_empty_orbital": {"eV": 2.17, "percent_on_the_guest": 1}}, "-1": {"is_settled": false, "nearest_atoms_Å": {"S": [2.3, 2.34, 2.35, 2.37]}, "largest_move_of_a_host_atom_Å": 0.56, "the_cell's_moment_μB": 0, "highest_filled_orbital": {"eV": 0.58, "percent_on_the_guest": 0}, "lowest_empty_orbital": {"eV": 2.11, "percent_on_the_guest": 0}}}}}, "structure": {"host": {"relaxed_in": "r²SCAN+rVV10", "relaxed_by": "our DFT code", "cell": {"a": 11.467, "b": 3.841, "c": 11.223}, "sites": [["Sb", "4c", 0.029, 0.25, 0.1735], ["Sb", "4c", 0.3524, 0.25, 0.9652], ["S", "4c", 0.0497, 0.25, 0.6223], ["S", "4c", 0.2047, 0.25, 0.3092], ["S", "4c", 0.3759, 0.25, 0.561]], "starting_structure": "a calculated one from the Materials Project"}, "defect_in_r²SCAN+rVV10": {"supercell_vectors_Å": [[0.0, 0.0, -11.223], [0.0, -11.467, 0.0], [-11.522, 0.0, 0.0]], "the_16_nearest_atoms_from_the_guest_by_charge_Å": {"+1": [["S", 0.0, 2.13, -1.0], ["S", 1.91, -0.82, 1.16], ["S", -1.91, -0.83, 1.16], ["S", -0.02, -1.74, -1.64], ["Sb", 0.0, -1.49, 3.01], ["Sb", 1.94, -2.84, -0.36], ["Sb", -1.96, -2.84, -0.36], ["Sb", 1.94, 0.95, -2.83], ["Sb", -1.95, 0.95, -2.82], ["Sb", -1.91, 3.01, 1.32], ["Sb", 1.94, 3.01, 1.32], ["S", 0.01, -3.73, 1.95], ["S", -3.84, 2.06, -0.98], ["S", 3.84, 2.06, -0.98], ["S", 3.83, -1.72, -1.64], ["S", 1.9, 1.22, 3.91]], "-1, not settled": [["S", 0.03, 2.11, -0.93], ["S", 1.88, -0.82, 1.14], ["S", -1.88, -0.83, 1.14], ["S", -0.01, -1.72, -1.66], ["Sb", 0.01, -1.5, 3.04], ["Sb", -1.88, 1.01, -2.68], ["Sb", 1.9, 1.01, -2.67], ["Sb", 1.91, -2.89, -0.34], ["Sb", -1.9, -2.92, -0.35], ["Sb", -1.85, 2.96, 1.33], ["Sb", 1.93, 2.98, 1.34], ["S", 0.02, -3.75, 2.04], ["S", -3.8, 2.03, -0.87], ["S", 3.84, 2.02, -0.89], ["S", 0.01, 0.29, -4.43], ["S", 3.86, -1.77, -1.58]]}}}, "notes": {"on all the methods": ["Charges from +1 to −1 were calculated, in a supercell of 60 atoms whose images lie 11.2 Å apart. There, at one mean-value k-point, away from Γ, VASP relaxed 71 defect structures with PBEsol, and then, with r²SCAN+rVV10, the best at each charge that the defect held. A relaxation stops, often at its first step in the second functional, once it is predicted to gain under 4 meV more in the first or 8 meV in the second (16 after its first step), and that gain is counted. One that runs out of steps may have up to 50 meV left. The size correction (after Kumagai and Oba) uses a static permittivity of 11 to 126 by axis. Of the structures in PBEsol, 48 began from random places, at charges of +1 and −1, and three of these came to no usable end. An earlier best structure at each such charge was also relaxed further in PBEsol, towards a tolerance of 0.2 meV. Where PBEsol left other forms near the best there, the lowest few were relaxed in r²SCAN+rVV10 too. That stage found no clearly lower state that is counted. Since the first supercell's size can decide between close structures, three more of them, at a charge of −1, were relaxed in r²SCAN+rVV10 in a larger one too. No clearly lower state came of that.", "At a charge of −1 at least one starting structure didn't settle, or moved atoms too far out for this cell, and is left out. At a charge of −1 the defect has more electrons than its kind usually holds. The extra electrons may be trapped on the host's atoms beside it, and no run shows whether they would be lower if trapped far away.", "Only its likeliest places and some random ones were calculated, so a lower one may have been missed.", "A guest that takes a host atom's site, and leaves that atom between the others, can count as this defect too, but the search often misses such forms. The values aren't compared with those of the two as separate defects, which may cost less.", "Only the nearest neighbours are listed, so longer bonds may be left out.", "Every value leaves out spin–orbit coupling, which in r²SCAN+rVV10 narrows the host's gap by 0.06 eV (4%).", "The host was relaxed with its symmetry kept. On a coarser k-mesh that both codes took, VASP's gap with the supercell's PAW files differs from our DFT code's in HSE06 by −0.042 eV (−2.3%), and in DD-RSH-CAM by −0.082 eV (−4.5%). The conduction-band bottom is set by our DFT code's gap, so depths below it from VASP's cells would change by as much against VASP's own.", "DD-RSH-CAM's share of exact exchange comes from the electronic permittivity in r²SCAN, and wasn't made self-consistent. Fitted to the screening in the random-phase approximation on r²SCAN's bands, its inverse range is 1.24 Å⁻¹.", "The search can still miss a lower structure. In 91 settled defects of a random sample, twelve further random starting structures at each charge that they held lowered the least energy at some Fermi level by over 0.1 eV in 11, in r²SCAN's first supercell. The median of those falls was 0.4 eV (17% of the gap), and the largest 1.9 eV. Counting unstable charges too, 27 of 424 states fell by over 0.1 eV. This record's search had one more round than was tested there, and how often that still misses a structure wasn't measured.", "To scale any error here, 0.1 eV is 5.5% of this crystal's gap in HSE06. The tests and other runs of ours that the methods' notes cite mostly used earlier builds of the programs."], "on r²SCAN+rVV10": ["Aligned by the mean electrostatic potential, HSE06's valence-band top lies 0.23 eV below r²SCAN+rVV10's, and its conduction-band bottom 0.15 eV above r²SCAN+rVV10's, whose gap is 1.45 eV with the supercell's settings. Unless it is said below, a deep level stays put while those edges move, so its depth changes by that edge's shift.", "With r²SCAN+rVV10, VASP also relaxed the states that are stable or nearly so in a larger supercell, of 120 atoms whose images lie 16.0 Å apart, and corrected them likewise. That changed their energies by +0.02 eV at +1 and −0.16 eV at −1. In that cell they and the perfect crystal were last relaxed with four k-points in place of one, which by itself changed their energies by up to 0.01 eV. The results include those changes, while the structures are the first cell's. Any other charge takes the change of the nearest one that was repeated. Counting from the valence-band top, the first cell alone gave (+1/−1) at 1.60 eV. Not all of that is settled.", "At a charge of +1, it has 4 S at 2.35 to 2.39 Å. At a charge of −1, it has 4 S at 2.31 to 2.39 Å.", "From its element at 0 K, whatever else that would form, it costs 2.11 eV less.", "A charge more negative than 0 would be unusual for this defect, and isn't counted. Whether a charge more negative than +1 is stable isn't known, since that turns on an energy that this method can't give.", "These numbers aren't settled, and are only for information. With the Fermi level at the valence-band top, the formation energy came out at 2.40 eV at a charge of −1. Counted from the valence-band top, the runs put the level (+1/−1) at 1.51 eV.", "With the Fermi level less than 0.61 eV above the valence-band top its energy is below zero, so it would form until it had pushed the Fermi level back.", "The chemical potentials rest on energies at 0 K in r²SCAN+rVV10, by our DFT code, of the elements, the host and any competing phases, each relaxed within its symmetry and searched for lower magnetic states in small cells. Those phases were picked from lists of known and predicted crystals by earlier calculations and learned potentials' estimates, so one may have been missed. Unmeasured cells that seem to be only the host with a little of the guest weren't counted."], "on HSE06": ["Our DFT code then relaxed the perfect cell and two of the defect's structures in HSE06, on the same lattice but without dispersion forces. The perfect cell's atoms moved by up to 0.03 Å, which gained 0.14 eV, and the defect's structures were given the same moves beforehand. The valence-band top and the gap of 1.84 eV are HSE06's by our DFT code for the crystal's own cell, whose atoms were relaxed likewise, but on a k-mesh and with its symmetry kept. That widened the gap by 0.01 eV.", "The study in r²SCAN has these doubts. A charge more negative than 0 would be unusual for this defect, and isn't counted. Whether a charge more negative than +1 is stable isn't known, since that turns on an energy that this method can't give. The hybrid started only from its structures, so a level beside a charge of −1 isn't settled here either.", "At each structure's end our DFT code searched for a lower electronic state, with the net spin free. The atoms were held in that search, so it can miss a state that is lower only once they have moved. For the states that count it found none more than 0.03 eV lower.", "With r²SCAN+rVV10, VASP also relaxed the states that are stable or nearly so in a larger supercell, of 120 atoms whose images lie 16.0 Å apart, and corrected them likewise. That changed their energies by +0.02 eV at +1 and −0.16 eV at −1. In that cell they and the perfect crystal were last relaxed with four k-points in place of one, which by itself changed their energies by up to 0.01 eV. HSE06 wasn't run in that cell, and its energies at those charges are given the same changes. Any other charge takes the change of the nearest one that was repeated.", "As the Fermi level rises through the gap, the defect's charge seems to go from +1 to −1. (+1/−1) isn't settled, and came out 1.57 eV above the valence-band top and 0.27 eV below the conduction-band bottom. It takes more than one electron at once (negative U), and there the charge 0 lies 0.27 eV higher by a hydrogen-like estimate.", "Counting from the valence-band top, the study from r²SCAN+rVV10's energies, in HSE06's gap of 1.83 eV on r²SCAN's structure, has (+1/−1) at 1.51 eV. Not all of that study's levels are settled.", "At a charge of +1, it has 4 S at 2.35 to 2.39 Å. At a charge of −1, it has 4 S at 2.31 to 2.37 Å.", "The defect's own relaxation in HSE06 gained 0.01 eV at +1 and 0.04 eV at −1."], "on DD-RSH-CAM": ["Our DFT code then relaxed the perfect cell and two of the defect's structures in DD-RSH-CAM, on the same lattice but without dispersion forces. The perfect cell's atoms moved by up to 0.03 Å, which gained 0.10 eV, and the defect's structures were given the same moves beforehand. The valence-band top and the gap of 1.81 eV are DD-RSH-CAM's by our DFT code for the crystal's own cell, whose atoms were relaxed likewise, but on a k-mesh and with its symmetry kept. That widened the gap by 0.01 eV. DD-RSH-CAM's share of exact exchange falls from 100% at short range to 9% at long range, which is the inverse of the crystal's electronic permittivity, and is half way between at 0.4 Å.", "The study in r²SCAN has these doubts. A charge more negative than 0 would be unusual for this defect, and isn't counted. Whether a charge more negative than +1 is stable isn't known, since that turns on an energy that this method can't give. The hybrid started only from its structures, so a level beside a charge of −1 isn't settled here either.", "At each structure's end our DFT code searched for a lower electronic state, with the net spin free. The atoms were held in that search, so it can miss a state that is lower only once they have moved. For the states that count it found none more than 0.03 eV lower.", "With r²SCAN+rVV10, VASP also relaxed the states that are stable or nearly so in a larger supercell, of 120 atoms whose images lie 16.0 Å apart, and corrected them likewise. That changed their energies by +0.02 eV at +1 and −0.16 eV at −1. In that cell they and the perfect crystal were last relaxed with four k-points in place of one, which by itself changed their energies by up to 0.01 eV. DD-RSH-CAM wasn't run in that cell, and its energies at those charges are given the same changes. Any other charge takes the change of the nearest one that was repeated.", "As the Fermi level rises through the gap, the defect's charge seems to go from +1 to −1. (+1/−1) isn't settled, and came out 1.54 eV above the valence-band top and 0.27 eV below the conduction-band bottom. It takes more than one electron at once (negative U), and there the charge 0 lies 0.27 eV higher by a hydrogen-like estimate.", "Counting from the valence-band top, the study from r²SCAN+rVV10's energies, in HSE06's gap of 1.8 eV, has (+1/−1) at 1.51 eV. That puts (+1/−1) 0.32 eV below HSE06's conduction-band bottom. Not all of that study's levels are settled.", "At a charge of +1, it has 4 S at 2.35 to 2.39 Å. At a charge of −1, it has 4 S at 2.30 to 2.37 Å.", "The defect's own relaxation in DD-RSH-CAM gained 0.01 eV at +1 and 0.03 eV at −1."]}, "run_times": ["HSE06 single point, with a search for lower states, in our DFT code (60 atoms): 343 s on 8 vCPUs (Intel Xeon).", "HSE06 relaxation, with a search for lower states, in our DFT code, 3 runs (60 to 61 atoms): 264 to 467 s each on 8 vCPUs (Intel Xeon).", "HSE06 band edges of the host in our DFT code, 2 runs (20 atoms): 21 to 49 s each on 16 vCPUs (AMD EPYC, Intel Xeon).", "HSE06 relaxation of the host's own cell in our DFT code (20 atoms): 162 s on 8 vCPUs (Intel Xeon).", "DD-RSH-CAM single point, with a search for lower states, in our DFT code (60 atoms): 290 s on 8 vCPUs (AMD EPYC).", "DD-RSH-CAM relaxation, with a search for lower states, in our DFT code, 3 runs (60 to 61 atoms): 333 to 911 s each on 8 vCPUs (Intel Xeon).", "DD-RSH-CAM band edges of the host in our DFT code, 2 runs (20 atoms): 25 to 55 s each on 16 vCPUs (AMD EPYC, Intel Xeon).", "DD-RSH-CAM relaxation of the host's own cell in our DFT code (20 atoms): 129 s on 8 vCPUs (AMD EPYC).", "HSE06 single point of a reference in our DFT code (1 atoms): 7 s on 8 vCPUs (AMD EPYC).", "r²SCAN+rVV10 single point, with a search for lower states, in our DFT code, 3 runs (60 to 61 atoms): 51 to 115 s each on 8 vCPUs (Intel Xeon).", "r²SCAN+rVV10 single point of a reference in our DFT code (1 atoms): 7 s on 8 vCPUs (Intel Xeon)."]}